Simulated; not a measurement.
{"guest": "Pd", "face": "NiSi₂(111)", "about": "Pd in place of Ni, from the face inwards. That bears on whether it gathers at the face of a growing film of NiSi2, or is buried in it. The face was cut from the crystal with a = 5.44 Å, with Si outermost.", "method": "Plane-wave PAW DFT in VASP 6.6.1, with its usual datasets at 450 eV. rev-vdW-DF2 made the structures, from the proposals of the learned potential PET-MAD. RPBE, BEEF-vdW and r²SCAN+rVV10 are single points on those, with all lengths scaled to each one's own lattice. The face is an ideal one, in a small cell with no other defect, and energies are electronic unless they say otherwise. The slab is Ni16Si32, 10.9 Å thick with its lowest 16 atoms held, in a cell of 0.51 nm² by 24.5 Å. Its k-mesh is 3×3 for structures and 5×5 for energies, which are extrapolated from a Gaussian smearing of 0.2 eV, and have a dipole correction. The slab's runs have no spin, and each state was tested for a magnet from one start in rev-vdW-DF2. Against rev-vdW-DF2's, lengths are +0.8% in RPBE, +0.3% in BEEF-vdW, -1.0% in r²SCAN+rVV10. The guest is counted from solid Pd, and the atom that it replaces from ferromagnetic solid Ni, which needn't be in equilibrium with this compound.", "search": "One Ni atom was replaced in each of 2 of its planes. At each site, PET-MAD relaxed 32 starts up to 1.5 Å off the site, and DFT the lowest one or two that stayed within 2.4 Å of it and left the other atoms on theirs. Any structure in which whole planes of the film had slid was set aside, even if lower, since these values are for the unfaulted film. The guest may be lower between the atoms, on top of the face, or where a neighbour has filled the site, none of which is sought here, and nor is any barrier.", "known_errors": ["Our check against measurements, mostly quoted ones, had only lone atoms in pure metals, with no halogen and only two on a lattice site. It added the interstitials' zero-point energies. For the deepest H's energy against the enthalpy of solution in the bulk, in 14 cases (H), rev-vdW-DF2 was off by a mean 0.11 eV (24% of their mean size), and by 21% in the changes between them, which met our mark. The first figure is 42% in RPBE, 52% in BEEF-vdW and 23% in r²SCAN+rVV10. For the face's state against the deepest, beside the enthalpy of segregation, in 15 cases (C, S, Si and H), rev-vdW-DF2 was off by a mean 0.29 eV (23% of their mean size), and by 56% in the changes between them, which missed our mark. The first figure is 25% in RPBE, 25% in BEEF-vdW and 30% in r²SCAN+rVV10. Those on a lattice site were off by 0.70 eV (50%) and 0.75 eV (79%), against measurements that we had marked beforehand as weak.", "In random samples, the differences between a case's states and tops moved by a mean 0.01 eV (1% of their mean size) and at most 0.10 eV, in 174 cases, with two more k-points each way in rev-vdW-DF2. Lone atoms' formation energies then moved by a mean 0.01 eV (1% of their mean size) and at most 0.14 eV, in 171 cases. The Bader charges' grid wasn't tested.", "Our DFT code, a second code with its own datasets, differed on the energies between states and tops by a mean 0.02 eV (1% of their mean size) and at most 0.14 eV, in 122 cases, and in r²SCAN+rVV10 by a mean 0.02 eV (1% of their mean size) and at most 0.15 eV, in 122 cases. It didn't repeat the formation energies.", "On lattice sites, a larger slab moved those differences in rev-vdW-DF2 by a mean 0.11 eV (13% of their mean size) and at most 0.53 eV, in 18 cases, and the formation energies by a mean 0.09 eV (5% of their mean size) and at most 0.59 eV, in 20 cases.", "Between the atoms, a larger slab moved those differences in rev-vdW-DF2 by a mean 0.08 eV (4% of their mean size) and at most 0.37 eV, in 9 cases, and the formation energies by a mean 0.05 eV (4% of their mean size) and at most 0.20 eV, in 9 cases.", "With three times the starts, on the same potential, 1 of 119 states and 1 of 15 tops were new or over 0.05 eV lower."], "sites": [{"site_under_the_outermost_atoms_Å": 0.7, "the_guest_lies": "in the site", "formation_energy_eV": {"rev-vdW-DF2": 0.42, "RPBE": 0.4, "BEEF-vdW": 0.55, "r²SCAN+rVV10": 0.58, "range": "0.18 eV, 37% of their mean size", "signs": "agree"}, "energy_over_that_at_3.8_Å_eV": {"rev-vdW-DF2": -0.23, "RPBE": -0.21, "BEEF-vdW": -0.24, "r²SCAN+rVV10": -0.26, "range": "0.05 eV, 21% of their mean size", "signs": "agree"}, "in_rev-vdW-DF2": {"move_off_the_site_Å": 0.19, "height_over_the_clean_face's_outermost_atoms_Å": -0.53, "nearest_neighbours_Å": {"Si": [2.43, 2.43, 2.43, 2.46, 2.46, 2.46, 2.51]}, "bader_charge_e": -1.15, "largest_move_of_a_film_atom_Å": 0.16, "it_and_its_neighbours_Å": "Pd 0.00 0.00 -0.53; Si 2.03 -1.17 0.10; Si 0.00 2.34 0.10; Si -2.03 -1.17 0.10; Si 1.98 1.14 -1.44; Si 0.00 -2.28 -1.44; Si -1.98 1.14 -1.44; Si 0.00 0.00 -3.04"}}, {"site_under_the_outermost_atoms_Å": 3.8, "the_guest_lies": "in the site", "formation_energy_eV": {"rev-vdW-DF2": 0.64, "RPBE": 0.61, "BEEF-vdW": 0.79, "r²SCAN+rVV10": 0.84, "range": "0.23 eV, 32% of their mean size", "signs": "agree"}, "in_rev-vdW-DF2": {"move_off_the_site_Å": 0.06, "height_over_the_clean_face's_outermost_atoms_Å": -3.75, "nearest_neighbours_Å": {"Si": [2.44, 2.44, 2.44, 2.46, 2.46, 2.46, 2.49, 2.49]}, "bader_charge_e": -1.31, "largest_move_of_a_film_atom_Å": 0.18, "it_and_its_neighbours_Å": "Pd 0.00 0.00 -3.75; Si 1.99 -1.15 -2.93; Si -1.99 -1.15 -2.93; Si 0.00 2.30 -2.93; Si 0.00 -2.30 -4.62; Si 1.99 1.15 -4.62; Si -1.99 1.15 -4.62; Si 0.00 0.00 -6.24; Si 0.00 0.00 -1.26"}}], "run_times": ["rev-vdW-DF2 single points on a crystal at several volumes in VASP, 3 runs (1 to 3 atoms): 356 to 471 s each on 16 vCPUs (AMD EPYC).", "RPBE single points on a crystal at several volumes in VASP, 3 runs (1 to 3 atoms): 25 to 51 s each on 16 vCPUs (AMD EPYC).", "BEEF-vdW single points on a crystal at several volumes in VASP, 3 runs (1 to 3 atoms): 225 to 430 s each on 16 vCPUs (AMD EPYC, Intel Xeon).", "r²SCAN+rVV10 single points on a crystal at several volumes in VASP, 3 runs (1 to 3 atoms): 84 to 172 s each on 16 vCPUs (AMD EPYC).", "a search with the learned potential PET-MAD, 3 runs (48 atoms): 31 to 63 s each on 16 vCPUs (AMD EPYC).", "rev-vdW-DF2 relaxation of a slab in VASP, with the learned potential PET-MAD choosing the steps, 4 runs (48 atoms): 308 to 385 s each on 16 vCPUs (AMD EPYC, Intel Xeon).", "rev-vdW-DF2 single point on a slab in VASP, with Bader's charges by critic2, 3 runs (48 atoms): 316 to 573 s each on 16 vCPUs (AMD EPYC).", "RPBE, BEEF-vdW and r²SCAN+rVV10 single points on a slab in VASP, 3 runs (48 atoms): 1,618 to 2,571 s each on 16 vCPUs (AMD EPYC).", "rev-vdW-DF2 test for spin in VASP, 3 runs (48 atoms): 546 to 631 s each on 16 vCPUs (AMD EPYC, Intel Xeon)."]}